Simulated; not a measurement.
{"formula": "NiFe2O4", "space_group": "Imma", "property": "the electronic and static permittivities, Born charges and optical vibrations at Γ", "method": {"name": "the dielectric response, starting from the crystal as relaxed in r²SCAN", "program": "our DFT code", "run_in": "r²SCAN, with HSE06's ε∞", "as_run": ["Our DFT code calculated the vibrations at Γ and the Born charges in r²SCAN, from the forces and the Berry phases with atoms moved, for the relaxed crystal, in its magnetic order. Perturbation theory here doesn't take that functional with spin, so the electronic permittivity is HSE06's, on the same structure. In our tests HSE06's electronic permittivity was 5% below the measured one in MnO, and 7 to 25% below PBEsol+U's in four oxides."], "by_quantity": ["birefringence: HSE06, on the structure from r²SCAN, of the electrons alone, at long wavelengths; in size", "electronic permittivity: HSE06, on the structure from r²SCAN", "refractive index: HSE06, on the structure from r²SCAN, of the electrons alone, at long wavelengths"], "in_general": "Perturbation theory gives the electronic permittivity and, except in most magnets, the Born charges. Where it can't take the ground state's functional, another stands in. Harmonic vibrations give the ions' part. Against measurements, r²SCAN's electronic permittivity was typically 5% off (HSE06's 2%), at worst 31% high or 66% low, and the top frequency 3%. Across 120 crystals, r²SCAN's static permittivity was typically 4% off below 20, and 21% above. Our DFT code gives the electrons' response and force constants. A repeat uses VASP. Our own scripts take slopes where runs give only forces or Berry phases, impose symmetry and sum rules, find the modes, and apply Gonze and Lee's formulas.", "caveats": ["The real crystal is a cubic inverse spinel, with Ni and Fe mixed on the octahedral sites. This is an ordered model of it, in Imma, whose a and b axes lie at 45° to the cube's."]}, "notes": ["Our DFT code calculated the vibrations at Γ and the Born charges in r²SCAN, from the forces and the Berry phases with atoms moved, for the relaxed crystal, in its magnetic order. Perturbation theory here doesn't take that functional with spin, so the electronic permittivity is HSE06's, on the same structure. In our tests HSE06's electronic permittivity was 5% below the measured one in MnO, and 7 to 25% below PBEsol+U's in four oxides."], "structure": {"cell": {"a": 5.886, "b": 5.885, "c": 8.264}, "sites": [["Ni", "4a", 0, 0, 0], ["Fe", "4c", 0.25, 0.25, 0.25], ["Fe", "4e", 0, 0.25, 0.6223], ["O", "8h", 0, 0.0136, 0.2479], ["O", "8i", 0.2403, 0.25, 0.0083]], "relaxed_in": "r²SCAN", "starting_structure": "a calculated one from the Materials Project"}, "values": {"electronic_permittivity": "5.38 (in HSE06, on the structure from r²SCAN)", "static_permittivity": 15.6, "refractive_index": "2.319 (in HSE06, on the structure from r²SCAN)", "birefringence": "0.056 (in HSE06, on the structure from r²SCAN)", "lowest_optical_vibration_at_Γ_in_cm⁻¹": "136 (in r²SCAN)", "highest_vibration_at_Γ_without_the_longitudinal_shift_in_cm⁻¹": "674 (in r²SCAN)", "highest_vibration_at_Γ_with_the_longitudinal_shift_in_cm⁻¹": 704}, "notes_on_the_results": {"notes": ["Electronic permittivity ε∞, with the ions held: 5.48 along a, 5.22 along b and 5.44 along c, with a mean of 5.38. Well below the gap and above the vibrations, the mean gives a refractive index of 2.319, and the birefringence is 0.056.", "Born charges in e, as means over directions: Ni +1.64 (principal values +1.24, +1.82 and +1.86), Fe1 +4.20 (principal values +3.63, +4.38 and +4.58), Fe2 +3.22, O1 −2.36 (principal values −3.17, −2.21 and −1.69), O2 −2.17 (principal values −3.15, −1.86 and −1.50).", "Static permittivity, with the ions free and the cell held: 19.9 along a, 12.8 along b and 14.0 along c, with a mean of 15.6. Of the 10.2 that the ions add to the mean, 2.44 comes from the vibration at 310 cm⁻¹ (kinetic energy 70% O and 20% Ni), 1.47 from that at 365 cm⁻¹ (70% O, 16% Fe and 15% Ni) and 1.20 from that at 364 cm⁻¹ (72% O and 23% Ni). The lowest vibration that adds 0.1 or more is at 140 cm⁻¹ (69% Fe and 25% Ni), and adds 0.84. The polar vibrations' mean frequency, weighted by what each adds and taken over inverse squares, is 254 cm⁻¹.", "Optical vibrations at Γ, without the longitudinal shift, run from 136 to 674 cm⁻¹, and number 39. The lowest one's kinetic energy is 84% Fe and 11% Ni, and the highest one's 100% O. With the field that a long polar wave brings, the highest frequency in any direction is 704 cm⁻¹, and that vibration's kinetic energy is 79% O and 19% Fe.", "For comparison, the crystal was relaxed again and calculated wholly in PBEsol, with a U of 3.5 eV on Fe and 6.2 eV on Ni. Its volume there is 1.3% larger. That gives a mean electronic permittivity of 6.88 and a static one of 15.7, with the lowest vibration at 139 cm⁻¹."]}, "run_times": {"this_calculation": ["Our DFT code, r²SCAN finite-difference Γ-point phonons with their ground state (14 atoms, 180 k-points, spin-polarised): 14 min on 16 vCPUs (Intel Xeon).", "Our DFT code, r²SCAN single point with Berry-phase polarisation, 16 runs (14 atoms, 7×7×7 k-mesh, spin-polarised): 60 s to 4.2 min each on 16 vCPUs, summing to 36 min.", "Our DFT code, HSE06 single point (14 atoms, 4×4×4 k-mesh, spin-polarised): 90 s on 16 vCPUs (AMD EPYC).", "Our DFT code, HSE06 DFPT permittivity and Born charges with their ground state (14 atoms, 4×4×4 k-mesh, spin-polarised): 9.3 min on 32 vCPUs (Intel Xeon).", "Our DFT code, PBEsol+U single point, 2 runs (14 atoms, spin-polarised): 14 s (4×4×4 k-mesh) and 36 s (300 k-points) on 4 vCPUs (AMD EPYC).", "Our DFT code, PBEsol+U relaxation (14 atoms, 4×4×4 k-mesh, spin-polarised, 5 steps): 44 s on 4 vCPUs (AMD EPYC).", "Our DFT code, PBEsol+U single point with band energies (14 atoms, 300 k-points, bands at 93 k-points, spin-polarised): 22 s on 16 vCPUs (Intel Xeon).", "Our DFT code, PBEsol+U single point with band energies (14 atoms, 300 k-points, bands at 4 k-points, spin-polarised): 30 s on 4 vCPUs (AMD EPYC).", "Our DFT code, PBEsol+U DFPT Γ-point phonons, permittivity and Born charges with their ground state (14 atoms, 5×5×5 k-mesh, 6×6×6 k-mesh for the field's response in a reduced basis, spin-polarised): 4.8 min on 16 vCPUs (AMD EPYC).", "Together these used 20 vCPU-hours."]}}